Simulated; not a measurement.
{"formula": "Pd5AuP", "space_group": "P4/mmm", "property": "plasma frequency and Fermi velocity", "method": {"name": "r²SCAN", "program": "The DFT code and BoltzTraP2 26.3.1", "known_error": "In our tests on 28 metals, its plasma frequencies missed the measured ones by 13% in the median and were mostly too high, most of all in the magnets Fe and FeSn, at 1.7 and 2.6 times the measured."}, "notes": ["BoltzTraP2 interpolated the bands from 192 irreducible k-points. The sums over the Fermi surface are at 300 K, without spin–orbit coupling. The plasma frequency is Drude's, unscreened. All electrons are taken to have one mean free path λ, which isn't calculated. Correlations that make electrons heavier are left out."], "values": {"plasma_frequency_eV": 5.22, "rms_fermi_velocity_1e5_m_per_s": 6.12, "resistivity_times_mean_free_path_1e-16_ohm_m2": 11.9, "lowest_plasma_frequency_eV": 4.52, "highest_plasma_frequency_eV": 5.54, "resistivity_times_mean_free_path_along_best_axis_1e-16_ohm_m2": 10.8, "resistivity_times_mean_free_path_along_worst_axis_1e-16_ohm_m2": 14.8}, "structure": {"cell": {"a": 3.931, "c": 6.936}, "sites": [["Pd", "1a", 0, 0, 0], ["Pd", "4i", 0, 0.5, 0.3], ["Au", "1c", 0.5, 0.5, 0], ["P", "1b", 0, 0, 0.5]], "relaxed_in": "r²SCAN", "starting_structure": "a calculated one, made by putting other elements into a structure from the Materials Project or the Crystallography Open Database and relaxing it with the learned potential PET-OMat"}, "ground_state": {"method": "r²SCAN", "program": "dft", "energy_above_hull_meV_per_atom": 0, "magnetic_order": "none"}, "notes_on_the_results": {"notes": ["The plasma frequency is 5.54 eV in the ab plane and 4.52 along c, with a root mean square of 5.22. On their own k-mesh, these sums have 0.43 states per eV and atom at the Fermi level.", "The resistivity times λ is 10.8 × 10⁻¹⁶ Ω m² in the ab plane and 14.8 along c, with a harmonic mean of 11.9."]}, "run_times": {"this_property": ["r²SCAN single point with band energies, 2 runs (7 atoms, 392 k-points): 11 s (bands at 84 k-points) and 12 s (bands at 192 k-points) on 4 vCPUs (AMD EPYC).", "r²SCAN single point with band energies (7 atoms, 392 k-points, bands at 320 k-points): 11 s on 16 vCPUs (AMD EPYC).", "BoltzTraP2, band interpolation and Boltzmann transport, 2 runs (7 atoms, 7 bands): 8 s (84 irreducible k-points) and 8 s (192 irreducible k-points) on 4 vCPUs (AMD EPYC).", "Together these used 5.5 vCPU-minutes."]}}